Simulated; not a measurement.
{"formula": "LaCuAu11", "space_group": "C2/m", "property": "relaxed structure and formation energy", "method": {"name": "r²SCAN", "program": "dft", "known_error": "On alloys and other crystals with few anions or none in our tests, it missed measured formation enthalpies by 0.05 eV per atom and volumes by 1.5% on average. Its competing phases and elements may have used any of our builds. Put on one zero, their energies agreed within 0.13 meV per atom in nine of ten, but about one magnetic run in fifty ended in another state."}, "notes": ["A learned potential took the relaxation's first steps, and DFT finished it. No distortion of lower symmetry was looked for, except any that an order of spins or orbitals brings, so the crystal may be unstable against one.", "The values with spin–orbit coupling rest on a further run, with no atom moved. All the others leave it out.", "The hull is built from a list of measured and predicted phases of these elements, in the same method. Most of those were relaxed by a learned potential and then loosely by DFT, which in a few left the potential's cell as it was.", "In our tests the cohesive energies of 22 transition metals missed by 0.4 eV per atom on average, and a compound carries its elements' errors in proportion.", "The states at the Fermi level are averaged over about 0.1 eV.", "A label such as Au1 counts that element's sites, in the structure's order.", "The formation energy is relative to double hcp La, fcc Cu and fcc Au.", "Our list of phases has no other structure of this formula, so none was compared."], "values": {"formation_energy_eV_per_atom": -0.259, "energy_above_hull_meV_per_atom": 12, "cohesive_energy_eV_per_atom": 3.76, "band_gap_eV": 0.0, "states_at_fermi_level_per_eV_per_atom": 0.29, "unenhanced_sommerfeld_coefficient_mJ_per_K2_per_mol_of_atoms": 0.67, "density_g_per_cm3": 16.11, "volume_Å3_per_atom": 18.79, "magnetic_order": "none", "formation_energy_with_spin_orbit_eV_per_atom": -0.262, "band_gap_with_spin_orbit_eV": 0.0, "states_at_fermi_level_with_spin_orbit_per_eV_per_atom": 0.31, "dimensions_of_bonding": 3, "is_polar": false, "nearest_neighbours_Å": {"Cu–Au": 2.66, "Au–Au": 2.75, "La–Au": 3.25}, "neighbours": {"La": "18 Au at 3.25 to 3.64 Å and 2 Cu at 3.58 Å", "Cu": "10 Au (4 at 2.66, 2 at 2.77 and 4 at 2.80 Å) and 2 La at 3.58 Å [icosahedron]", "Au1": "8 Au (4 at 2.75 and 4 at 2.84 Å), 2 Cu at 2.77 Å and 2 La at 3.54 Å [icosahedron]", "Au2": "10 Au at 2.77 to 2.96 Å and 2 La at 3.64 Å [icosahedron]", "Au3": "1 Cu at 2.66 Å, 9 Au at 2.75 to 3.17 Å and 2 La at 3.39 and 3.46 Å [distorted icosahedron]", "Au4": "1 Cu at 2.80 Å, 12 Au at 2.84 to 3.53 Å and 1 La at 3.25 Å"}, "lowest_mixture_of_other_formulas": [{"formula": "LaAu6", "space_group": "C2/c", "share_of_atoms": 0.538, "formation_energy_eV_per_atom": -0.484, "structure_is_by_analogy": true}, {"formula": "CuAu2", "space_group": "I4/mmm", "share_of_atoms": 0.231, "formation_energy_eV_per_atom": -0.046, "structure_is_from": "Alexandria"}, {"formula": "Au", "share_of_atoms": 0.231}], "energy_above_that_mixture_meV_per_atom": 12}, "structure": {"cell": {"a": 5.531, "b": 13.456, "c": 7.082, "beta": 112.07}, "sites": [["La", "2a", 0, 0, 0], ["Cu", "2d", 0, 0.5, 0.5], ["Au", "2c", 0, 0, 0.5], ["Au", "4e", 0.25, 0.25, 0], ["Au", "8j", 0.0977, 0.3947, 0.2194], ["Au", "8j", 0.1874, 0.1686, 0.3542]], "relaxed_in": "r²SCAN", "before_relaxation": {"source": "a calculated one from the Alexandria database", "space_group": "C2/m", "cell": {"a": 5.623, "b": 13.508, "c": 7.214, "beta": 112.72}, "sites": [["La", "2a", 0, 0, 0], ["Cu", "2d", 0, 0.5, 0.5], ["Au", "2c", 0, 0, 0.5], ["Au", "4e", 0.25, 0.25, 0], ["Au", "8j", 0.0989, 0.3944, 0.2194], ["Au", "8j", 0.1895, 0.1687, 0.3532]]}}, "notes_on_the_results": {"notes": ["The relaxed crystal is itself among the listed phases, one from Alexandria.", "No lower state came from starting with parallel spins."]}, "run_times": {"relaxation_and_ground_state": ["The learned potential PET-MAD, first guess at the structure, which DFT may not use (13 atoms): 14 s on 4 vCPUs (AMD EPYC).", "r²SCAN single point, 2 runs (13 atoms): 23 s (40 k-points, spin-polarised) and 23 s (160 k-points, light settings) on 4 vCPUs (AMD EPYC).", "r²SCAN single point, 3 runs (13 atoms): from 14 s (160 k-points, spin-polarised, light settings) to 20 s (420 k-points) on 16 vCPUs (AMD EPYC), summing to 48 s.", "r²SCAN relaxation (13 atoms, 192 k-points, 7 steps): 24 s on 16 vCPUs (AMD EPYC).", "r²SCAN single point with band energies (13 atoms, 240 k-points, bands at 294 k-points): 39 s on 16 vCPUs (AMD EPYC).", "r²SCAN single point with density of states (13 atoms, 81 k-points, 648-point k-mesh for the density of states): 21 s on 16 vCPUs (AMD EPYC).", "r²SCAN+SOC single point with density of states (13 atoms, 81 k-points, 648-point k-mesh for the density of states): 70 s on 16 vCPUs (AMD EPYC).", "Together these used 58 vCPU-minutes."]}}